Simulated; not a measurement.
{"formula": "Hf4ZrGa", "space_group": "C2/m", "property": "plasma frequency and Fermi velocity", "method": {"name": "r²SCAN", "program": "The DFT code and BoltzTraP2 26.3.1", "known_error": "In our tests on 28 metals, its plasma frequencies missed the measured ones by 13% in the median and were mostly too high, most of all in the magnets Fe and FeSn, at 1.7 and 2.6 times the measured."}, "notes": ["BoltzTraP2 interpolated the bands from 3634 irreducible k-points. The sums over the Fermi surface are at 300 K, without spin–orbit coupling. The plasma frequency is Drude's, unscreened. All electrons are taken to have one mean free path λ, which isn't calculated. Correlations that make electrons heavier are left out."], "values": {"plasma_frequency_eV": 3.09, "rms_fermi_velocity_1e5_m_per_s": 3.04, "resistivity_times_mean_free_path_1e-16_ohm_m2": 16.9, "lowest_plasma_frequency_eV": 2.81, "highest_plasma_frequency_eV": 3.56, "resistivity_times_mean_free_path_along_best_axis_1e-16_ohm_m2": 12.9, "resistivity_times_mean_free_path_along_worst_axis_1e-16_ohm_m2": 20.8}, "structure": {"cell": {"a": 10.08, "b": 4.196, "c": 6.349, "beta": 110.64}, "sites": [["Hf", "4i", 0.3282, 0, 0.6631], ["Hf", "4i", 0.3421, 0, 0.1799], ["Zr", "2a", 0, 0, 0], ["Ga", "2c", 0, 0, 0.5]], "relaxed_in": "r²SCAN", "starting_structure": "a calculated one from the Alexandria database"}, "ground_state": {"method": "r²SCAN", "program": "dft", "energy_above_hull_meV_per_atom": 105, "magnetic_order": "none"}, "notes_on_the_results": {"notes": ["The plasma frequency is 3.56 eV at 2° from c, 2.87 along b and 2.81 at 2° from the normal to the bc plane, with a root mean square of 3.09. On their own k-mesh, these sums have 0.83 states per eV and atom at the Fermi level.", "The resistivity times λ is 12.9 × 10⁻¹⁶ Ω m² at 3° from c, 19.3 along b and 20.8 at 3° from the normal to the bc plane, with a harmonic mean of 16.9."]}, "run_times": {"this_property": ["r²SCAN single point with band energies (6 atoms, 392 k-points, bands at 164 k-points): 43 s on 4 vCPUs (Intel Xeon).", "r²SCAN single point with band energies, 7 runs (6 atoms, 392 k-points): from 9 s (bands at 320 k-points) to 46 s (bands at 1,817 k-points) on 16 vCPUs, summing to 2.8 min.", "BoltzTraP2, band interpolation and Boltzmann transport, 3 runs (6 atoms, 5 bands): from 5 s (164 irreducible k-points) to 10 s (1,171 irreducible k-points) on 4 vCPUs (AMD EPYC), summing to 20 s.", "BoltzTraP2, band interpolation and Boltzmann transport (6 atoms, 5 bands, 3,634 irreducible k-points): 37 s on 32 vCPUs (AMD EPYC).", "Together these used 69 vCPU-minutes."]}}